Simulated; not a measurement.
{"formula": "Sr3(PO4)2", "space_group": "R-3m", "property": "relaxed structure and ground state", "method": {"name": "vdW-DF-cx", "program": "VASP 6.6.1", "in_general": "The crystal is relaxed with density functional theory in VASP, a plane-wave PAW code, using vdW-DF-cx, a nonlocal van der Waals functional, with spin. DFT starts from a learned potential's guess (PET-MAD or PET-OMat) where that lies near the starting structure, and from the starting structure too where the guess goes far. A few collinear magnetic orders are tried wherever a moment survives, and the relaxation keeps the starting symmetry unless such an order lowers it. All this is at 0 K, for perfectly ordered crystals, without zero-point energy, spin–orbit coupling or a Hubbard U. VASP gives the energies, forces and stresses, and our own optimiser moves the atoms and the cell, with the stress corrected for the finite cutoff."}, "values": {"volume_Å3_per_atom": 12.68, "density_g_per_cm3": 4.56, "formation_energy_eV_per_atom": -3.038, "band_gap_eV": 5.71, "least_direct_gap_eV": 5.88, "magnetic_order": "none"}, "structure": {"cell": {"a": 5.372, "c": 19.785}, "sites": [["Sr", "3a", 0, 0, 0], ["Sr", "6c", 0, 0, 0.2064], ["P", "6c", 0, 0, 0.4069], ["O", "6c", 0, 0, 0.3289], ["O", "18h", 0.1575, 0.8425, 0.5664]], "relaxed_in": "vdW-DF-cx", "starting_structure": "a measured one from the Crystallography Open Database", "before_relaxation": {"space_group": "R-3m", "cell": {"a": 5.388, "c": 19.786}, "sites": [["Sr", "3a", 0, 0, 0], ["Sr", "6c", 0, 0, 0.2067], ["P", "6c", 0, 0, 0.4065], ["O", "6c", 0, 0, 0.3284], ["O", "18h", 0.1562, 0.8438, 0.5669]]}}, "measured": ["Measured at 300 K: a = 5.388 Å and c = 19.786 Å (Ji et al., The Journal of Physical Chemistry C, 2015; COD 1529463). The relaxed volume is 0.6% smaller. In the measured cell, the relaxed fractional coordinates put every atom within 0.02 Å of its measured place."], "notes_on_the_results": {"notes": ["Relaxed Sr₃(PO₄)₂: space group R-3m, 13 atoms in the primitive cell, 12.68 Å³ per atom, 4.56 g/cm³", "Neighbours: Sr1 has 12 O (6 at 2.57 and 6 at 3.10 Å). Sr2 has 10 O (1 at 2.42, 3 at 2.66 and 6 at 2.74 Å). P has 4 O (1 at 1.54 and 3 at 1.56 Å). O1 has 1 P at 1.54 Å and 4 Sr (1 at 2.42 and 3 at 3.10 Å). O2 has 1 P at 1.56 Å and 4 Sr (1 at 2.57, 1 at 2.66 and 2 at 2.74 Å). The shortest Sr–P distance is 3.28 Å and Sr–Sr 3.48 Å.", "Formation energy: −3.038 eV per atom, from fcc Sr (space group Fm-3m), black P (space group Cmce; measured enthalpies usually start from red P or else from white P, which lies higher) and O₂ molecules.", "Magnetism: no moments survive from a start with parallel spins.", "Band gap (vdW-DF-cx): 5.71 eV, indirect, from the zone-boundary point k = (0, 0, 1.5) to Γ. The least direct gap is 5.88 eV, at Γ. Here k is in the reciprocal axes of the conventional cell."]}, "run_times": {"this_calculation": ["VASP, vdW-DF-cx single point, 2 runs (13 atoms): 34 s (36 k-points, spin-polarised, light settings) and 67 s (196 k-points) on 16 vCPUs.", "The learned potential PET-OMat, finite-difference Hessian to precondition DFT's relaxation (13 atoms): 14 s on 4 vCPUs (AMD EPYC).", "VASP, vdW-DF-cx relaxation (13 atoms, 36 k-points, 3 steps): 76 s on 16 vCPUs (Intel Xeon).", "VASP, vdW-DF-cx single point with band energies (13 atoms, 108 k-points, bands at 67 k-points): 81 s on 16 vCPUs (Intel Xeon).", "Together these used 70 vCPU-minutes."]}}